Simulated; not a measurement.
{"formula": "YOCl", "space_group": "R-3m", "property": "infrared spectrum", "method": {"name": "r²SCAN+rVV10, from the harmonic vibrations at Γ and the Born charges, with the response to a field in r²SCAN", "program": "dft", "known_error": "In our tests of r²SCAN on 200 measured infrared and Raman lines of 41 crystals, half of the frequencies were within 1.6% and nine in ten within 7%, soft ones worst, but no intensity was compared with a measurement."}, "notes": ["By symmetry, the optical modes are 3A1g + 3Eg, seen in Raman spectra alone; and 2A2u + 2Eu, seen in infrared spectra alone.", "Only a few kinds of bond are examined in naming a mode's motion, so it may also stretch others.", "The lines are at their harmonic, transverse frequencies. Stability away from Γ wasn't calculated. Intensities are areas, averaged over directions and for a mole of the formula as it's written. A relative one has the largest as 100, and is null where symmetry forbids the line. Brackets give the direction of the field that is absorbed. Only the main shares of the kinetic energy are given.", "The remaining notes are on the crystal's structure and ground state.", "The gap in r²SCAN+rVV10 is typically 20 to 30% too narrow, by our tests."], "values": {"infrared_active_lines": 4, "strongest_line_cm-1": 387, "its_intensity_km_per_mol": 995, "total_intensity_km_per_mol": 1479, "highest_polar_longitudinal_frequency_cm-1": 580, "lines": [{"frequency_cm-1": 107, "symmetry": "Eg", "relative_intensity": null, "raman_active": true, "kinetic_energy": "Y 53%, Cl 44%"}, {"frequency_cm-1": 171, "symmetry": "A1g", "relative_intensity": null, "raman_active": true, "kinetic_energy": "Cl 57%, Y 42%"}, {"frequency_cm-1": 175, "symmetry": "Eu (⊥ c)", "relative_intensity": 18, "raman_active": false, "kinetic_energy": "Cl 74%, Y 25%"}, {"frequency_cm-1": 183, "symmetry": "Eg", "relative_intensity": null, "raman_active": true, "kinetic_energy": "Cl 55%, Y 44%"}, {"frequency_cm-1": 245, "symmetry": "A2u (∥ c)", "relative_intensity": 5, "raman_active": false, "kinetic_energy": "Cl 74%, Y 24%"}, {"frequency_cm-1": 308, "symmetry": "A1g", "relative_intensity": null, "raman_active": true, "kinetic_energy": "Y 55%, Cl 43%"}, {"frequency_cm-1": 387, "symmetry": "Eu (⊥ c)", "relative_intensity": 100, "raman_active": false, "kinetic_energy": "O 87%", "motion": "stretches Y–O"}, {"frequency_cm-1": 447, "symmetry": "Eg", "relative_intensity": null, "raman_active": true, "kinetic_energy": "O 96%", "motion": "stretches Y–O"}, {"frequency_cm-1": 476, "symmetry": "A1g", "relative_intensity": null, "raman_active": true, "kinetic_energy": "O 98%", "motion": "stretches Y–O"}, {"frequency_cm-1": 511, "symmetry": "A2u (∥ c)", "relative_intensity": 26, "raman_active": false, "kinetic_energy": "O 87%", "motion": "stretches Y–O"}]}, "structure": {"cell": {"a": 3.782, "c": 27.903}, "sites": [["Y", "6c", 0, 0, 0.2178], ["O", "6c", 0, 0, 0.1364], ["Cl", "6c", 0, 0, 0.387]], "relaxed_in": "r²SCAN+rVV10", "starting_structure": "a calculated one from the Materials Project"}, "ground_state": {"method": "r²SCAN+rVV10", "program": "dft", "energy_above_hull_meV_per_atom": 0, "magnetic_order": "none"}, "notes_on_the_results": {"notes": ["The Born charges, as means over directions and each element's atoms, are 3.40 for Y, −2.30 for O and −1.10 for Cl."]}, "run_times": {"this_property": ["r²SCAN+rVV10 finite-difference Γ-point phonons with their ground state (6 atoms, 100 k-points): 12 s on 16 vCPUs (AMD EPYC).", "r²SCAN DFPT permittivity and Born charges with their ground state (6 atoms, 100 k-points, further k-points of its own for the field's response): 20 s on 4 vCPUs (AMD EPYC).", "Together these used 4.5 vCPU-minutes."]}}